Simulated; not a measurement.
{"formula": "TiNiGa", "space_group": "P-62m", "property": "magnetic ordering temperature, exchange couplings and magnons", "method": {"name": "r²SCAN linear response, with a classical Monte Carlo", "program": "The DFT code and UppASD 6.0.2"}, "notes": ["The spins are turned slightly, with all the electrons free to relax, and the energy is mapped on E = −Σ J e·e over pairs of unit vectors, so a positive J favours parallel spins.", "The model leaves out anisotropy, which can hold a collinear order against a small gain.", "The Curie–Weiss temperature is much rougher than an ordering temperature, and can have the wrong sign where couplings compete.", "A coupling's neighbours are the number of such pairs that an atom of its first site has, on average."], "caution": "Some of these results are doubtful; see the notes after them.", "structure": {"cell": {"a": 6.755, "c": 3.102}, "sites": [["Ti", "3f", 0.3927, 0, 0], ["Ni", "1a", 0, 0, 0], ["Ni", "2d", "1/3", "2/3", 0.5], ["Ga", "3g", 0.727, 0, 0.5]], "relaxed_in": "r²SCAN", "starting_structure": "a measured one from the Crystallography Open Database"}, "values": {"neel_temperature_K": 20, "mean_field_temperature_K": 71, "curie_weiss_temperature_K": 61, "model_keeps_the_order": false, "magnon_bandwidth_meV": null, "mean_spins_with_what_they_induce_μB": {"Ti": 0.51}, "chief_couplings": [{"pair": "Ti–Ti", "distance_Å": 3.1, "neighbours": 2, "spins": "parallel", "J_meV": 7.55}, {"pair": "Ti–Ti", "distance_Å": 6.2, "neighbours": 2, "spins": "parallel", "J_meV": 1.34}, {"pair": "Ti–Ti", "distance_Å": 6.76, "neighbours": 4, "spins": "opposed", "J_meV": -0.19}, {"pair": "Ti–Ti", "distance_Å": 6.76, "neighbours": 2, "spins": "parallel", "J_meV": -0.1}, {"pair": "Ti–Ti", "distance_Å": 7.43, "neighbours": 4, "spins": "parallel", "J_meV": -0.12}, {"pair": "Ti–Ti", "distance_Å": 7.43, "neighbours": 8, "spins": "opposed", "J_meV": -0.02}]}, "ground_state": {"method": "r²SCAN", "program": "dft", "energy_above_hull_meV_per_atom": 0, "magnetic_order": "antiferromagnetic", "kind_of_order_is_decided_in_this_method": false}, "notes_on_the_results": {"notes": ["No d or f shell in it has a moment of over 0.25 μB, so the model takes the atoms with the largest moments for its spins. Such moments needn't act as rigid spins, so its temperatures may be far off.", "In this calculation it is a metal.", "All of one atom's couplings add up to: Ti +18.3 meV. In such a sum each counts as positive where it favours this order. The model fades them out between 12 and 24 Å, and each sum is of the faded ones, though the chief couplings are given whole. In the model, parallel spins lie 1.2 meV per spin above this order, with the structure held.", "Cooled in UppASD, the model ends in a spiral or canted state, 0.06 meV per spin below this order. That gain is 0.7% of the cooled state's energy. In that state the Ti–Ti pairs at 6.76 Å that are opposed in this order have a mean cosine of −0.65, and the Ti–Ti pairs at 7.43 Å that are parallel in this order have a mean cosine of −0.14.", "In a classical Monte Carlo (UppASD) the cooled state orders at 20 K, against 71 K in mean field. That state isn't the collinear order that was calculated, but is nearly level with it and has no net moment either, so its temperatures are taken for the crystal's. Moments this small change their size as they turn, which the model leaves out, so the temperatures may be wrong by a factor of two or more.", "The response is on a k-mesh of 512 points, with a smearing of 0.1 eV.", "A metal's distant couplings converge slowly. In our test on 142 metals of up to 16 atoms, by the force theorem, a k-mesh 1.5 times as fine, with the couplings faded out by 36 Å, changed the mean-field temperature by a median 1%. It changed those stiffnesses and magnon speeds that we would give as values by a median 3%, and one in ten by over 14%, and it reversed the order's stability against small turns in 9 of the metals.", "The remaining notes are on the crystal's structure and ground state.", "Learned potentials relaxed some other structures of this formula and put them higher, and DFT didn't calculate them, so one may still be lower.", "The magnetic order is undecided, since the lowest states are too close to rank with confidence. DFT often gives a metal weak moments that the real one lacks, so this one's may not be real.", "In its magnetic order, a distortion shifts atoms by up to 0.02 Å, which is averaged out in the structure that is given."]}, "run_times": {"this_property": ["r²SCAN single point (18 atoms, 72 k-points, spin-polarised, light settings): 34 s on 4 vCPUs (AMD EPYC).", "r²SCAN single point with exchange couplings (18 atoms, 512 k-points, spin-polarised): 8.4 min on 60 vCPUs (Intel Xeon).", "UppASD, classical Heisenberg Monte Carlo temperature scan with the model's ground state (2 spins and 464 couplings per cell, supercells of some thousands of spins): 8.9 min on 2 vCPUs (Intel Xeon).", "Together these used 8.7 vCPU-hours."]}}